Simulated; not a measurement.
{"formula": "YCuP2", "space_group": "P4/nmm", "property": "Bader charges", "method": {"name": "r²SCAN, with Bader's analysis of the density", "program": "our DFT code", "known_error": "In our tests on over 100 crystals, our DFT code's and VASP's mean charges of an element differed by 0.01 e in the median, and by about 0.3 e at most, in perchlorates, where our DFT code's match a calculation with all the electrons."}, "notes": ["Sites are numbered by element in the order of the structure's list, and are given only where an element's atoms differ by 0.05 e or more.", "A Bader charge is not an oxidation state: in a salt it's usually smaller, and in an alloy it also counts how the atoms share the space.", "Our own script averages the atoms' charges, and gives any maximum of the density on a bond between two like atoms of a non-metal or metalloid to those atoms.", "Electrons between the atoms, as in an electride, count as an atom's unless the density has a maximum there.", "The remaining notes are on the crystal's structure and ground state.", "A real form can lie above another if it is made at high pressure or temperature. DFT can also misrank two forms, as r²SCAN puts rutile above anatase, and hcp Co above bcc."], "caution": "The crystal's structure or ground state is in some doubt; see the notes after the results.", "values": {"mean_charges_e": {"Y": 1.78, "Cu": 0.19, "P": -0.99}, "charges_of_unlike_sites_e": {"P1": -0.7, "P2": -1.27}, "mean_basin_volumes_Å3": {"Y": 14.2, "Cu": 11.7, "P": 20.8}}, "structure": {"origin_choice": 2, "cell": {"a": 3.716, "c": 9.772}, "sites": [["Y", "2c", 0.25, 0.25, 0.2688], ["Cu", "2a", 0.75, 0.25, 0], ["P", "2b", 0.75, 0.25, 0.5], ["P", "2c", 0.25, 0.25, 0.8478]], "relaxed_in": "r²SCAN", "starting_structure": "a measured one from the Crystallography Open Database"}, "ground_state": {"method": "r²SCAN", "program": "our DFT code", "energy_above_hull_meV_per_atom": 29, "magnetic_order": "none"}, "notes_on_the_results": {"notes": ["The remaining notes are on the crystal's structure and ground state.", "The crystal's relaxation began in space group Cmme with 8 atoms in the primitive cell, and ended within 0.03 Å of the higher symmetry of space group P4/nmm.", "Another structure of this formula, one built by analogy in space group Pnma, lies 18 meV per atom below the crystal."]}, "run_times": {"this_property": ["Our DFT code, r²SCAN single point with Bader charges (8 atoms, 845 k-points): 17 s on 4 vCPUs (AMD EPYC)."]}}